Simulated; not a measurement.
{"formula": "YbRe2O8", "space_group": "P-3m1", "property": "orbital make-up of the electronic states", "method": {"name": "r²SCAN+rVV10, with Löwdin's projections of the states", "program": "our DFT code", "known_error": "In our tests on 61 crystals, our DFT code and VASP agreed within 0.05 eV on a centre and 1 point on a share nine times in ten, but another choice of orbitals often changes a share by 10 to 60% of itself, and typically moves a centre by 0.1 eV, or by 0.3 for an early metal's d and 0.7 for a metal's p."}, "notes": ["Our DFT code projects the states on free atoms' orbitals, made orthogonal by Löwdin's method, and our own script averages over energy, so counts and shares are approximate.", "A shell's centre is the mean energy of the middle 80% of its filled states, over all its element's atoms, and its marks are the means around their 10% and 90% points. Its count includes its share of the bonds, so a formally empty shell has one too.", "What a shell has below the lowest energy that is counted, as in the 2s bands of N, O and F, is left out, so its count can be short.", "Energies are from the valence-band top, and states are counted down to −12 eV. A shell may have gaps between its marks, so its centre is a mean and needn't be a level. Weight in a distant band can pull a mark far out, and the centre too.", "The shares of the highest filled and the lowest empty state are means over any states that are degenerate with them. Those within 0.3 eV can differ, since a flatter band nearby can outweigh that state.", "The rest of the states lies in shells that aren't named, such as most elements' outer s, or in no orbital, as between the atoms. Most metals' empty p shells aren't projected on, so their neighbours' counts and shares take in part of that weight.", "The d shell of Yb is wide enough to take in part of the neighbours' states, so its weight in the filled states can be too high.", "The remaining notes are on the crystal's structure and ground state.", "r²SCAN binds trivalent Yb too weakly, by about 0.6 eV for each Yb atom beyond its usual error, and divalent YbCl₂ by 0.4, in our tests against measurement.", "r²SCAN puts ytterbium's filled 4f states too high, so the real gap may be much wider than r²SCAN's.", "With spin–orbit coupling a gap in r²SCAN+rVV10 is usually too narrow, so it needn't be nearer the real one than the gap without."], "values": {"filled_shells": {"Yb 5d": {"electrons_per_atom": 0.9, "centre_eV": -6.79, "lower_mark_eV": -8.6, "upper_mark_eV": -4.7}, "Yb 4f": {"electrons_per_atom": 13.6, "centre_eV": -0.09, "lower_mark_eV": -0.2, "upper_mark_eV": 0.0}, "Re 5d": {"electrons_per_atom": 3.9, "centre_eV": -7.95, "lower_mark_eV": -8.6, "upper_mark_eV": -6.7}, "O 2p": {"electrons_per_atom": 4.7, "centre_eV": -5.84, "lower_mark_eV": -8.3, "upper_mark_eV": -4.2}}, "shares_within_0.3_eV_of_the_valence_band_top_percent": {"Yb 4f": 96, "Re 5d": 2, "O 2p": 1}, "shares_within_0.3_eV_of_the_conduction_band_bottom_percent": {"Re 5d": 48, "O 2p": 33, "Yb 5d": 10, "Yb 4f": 6, "the rest": 3}, "shares_of_the_highest_filled_state_percent": {"Yb 4f": 98, "O 2p": 2}, "shares_of_the_lowest_empty_state_percent": {"Re 5d": 52, "O 2p": 30, "Yb 5d": 16, "the rest": 2}}, "structure": {"cell": {"a": 6.244, "c": 4.91}, "sites": [["Yb", "1a", 0, 0, 0], ["Re", "2d", "1/3", "2/3", 0.3462], ["O", "2d", "1/3", "2/3", 0.695], ["O", "6i", 0.1795, 0.8205, 0.2403]], "relaxed_in": "r²SCAN+rVV10", "starting_structure": "a calculated one from the Open Quantum Materials Database"}, "ground_state": {"method": "r²SCAN+rVV10", "program": "our DFT code", "energy_above_hull_meV_per_atom": 16, "magnetic_order": "none"}, "notes_on_the_results": {"notes": ["These states are calculated without spin–orbit coupling, which would split Re 5d and Yb 4f, and could mix or swap the make-up of the band edges.", "The remaining notes are on the crystal's structure and ground state.", "The crystal's relaxation began in space group P-3 with 11 atoms in the primitive cell, and ended within 0.03 Å of the higher symmetry of space group P-3m1.", "Spin–orbit coupling takes the ground state's density of states at the Fermi level from 0.00 to 2.56 per eV per atom."]}, "run_times": {"this_property": ["Our DFT code, r²SCAN+rVV10 single point with density of states (11 atoms, 6×6×6 k-mesh, 1,100-point k-mesh for the density of states): 10 s on 16 vCPUs (AMD EPYC)."]}}